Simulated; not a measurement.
{"material": "amorphous SiO₂/largely crystalline HfO₂ with an oxide layer of 75% Ga and 25% Sm", "family": "dipole layers between amorphous silica and largely crystalline hafnia", "design": {"dopant": "Ga", "codopant": "Sm", "share": 25}, "added_cations_1e14_per_cm2": {"Ga": 5.44, "Sm": 1.81}, "method": "Learned potentials made this structure. NEP89 quenched the two films, and PET-MAD relaxed them, and then, with every mass set to 25 u, melted the middle of the stack at 5000 K, held it at 3200 K for 4.5 ps, cooled it to 1400 K in 9 ps and then to 100 K, and relaxed it. r²SCAN in our DFT code at 500 eV (PAW, Γ point, dipole correction) then relaxed it for up to 12 steps, towards 0.12 eV/Å. Atoms tagged 0 stayed where the potentials put them, and those tagged 2 moved as one body. The undoped stacks' and crystalline oxides' values were calculated beforehand in our DFT code, with the same PAW files. A threshold shift is the vacuum step of a blank, which is the same stack with a layer of HfO₂, less this stack's. The learned potential is poor for open 4f shells, so it melted Y in place of Sm, and only the DFT relaxation tells the two apart. There Sm is trivalent, with its 4f electrons held in the core, so their levels are left out of the gap.", "check_against_measurements": "This method missed its check: for six elements, differences between mean shifts were 0.32 V off, where 0.25 was allowed and predicting no change gives 0.44. That supports a large change's direction, and not its size. The other quantities are unchecked. No measured shift was compared for Ga. No measured shift was compared for Sm.", "limits": "There is no silicon channel, gate metal or fixed charge, and the layer was put at the interface by hand. The potentials have no explicit long-range electrostatics. PET-MAD's energies favour large dipoles more than r²SCAN's do, so it probably exaggerates differences between layers. The slab's free faces can set its gap. The melt's height is fixed by an assumed volume for each oxide, which the added thickness mostly repeats.", "note": "This is one small glass. Its step scatters from glass to glass by 0.6 to 1.2 V, depending on the layer, so only the mean of many is a prediction. A state's shares are as our DFT code divides it among the atoms, and another division would give other shares.", "caution": "Some of these results are doubtful; see the notes after them.", "zero_of_the_shifts": "The blank only adds HfO₂ to HfO₂, which should shift nothing, yet its vacuum step lies 0.26 ± 0.05 V from that of the stack with no layer, for an unknown cause. So the zero of these shifts is unsure by about that much, and those from the blank were mostly more negative than the measured ones. This layer's mean shift is negative from the blank and positive from the stack with no layer, so the calculation doesn't show which way it moves a threshold.", "threshold_shift_of_all_cells_V": {"mean": -0.118, "standard_error": 0.086, "cells": 127, "mean_from_the_stack_with_no_layer": 0.145}, "r2SCAN": {"vacuum_step_hafnia_less_silica_eV": -1.612, "slab_gap_eV": 4.194, "highest_filled_state_shares": {"O": 0.96, "Si": 0.03, "Hf": 0.0, "Ga": 0.0, "Sm": 0.0}, "lowest_empty_state_shares": {"O": 0.39, "Si": 0.0, "Hf": 0.61, "Ga": 0.0, "Sm": 0.0}, "threshold_shift_V": 0.063, "largest_force_left_eV_per_angstrom": 0.11, "dopants": {"Ga": {"effective_coordination_number": 4.02, "oxygen_bond_angstrom": 1.87, "share_of_its_oxygens_on_Si": 0.4, "share_of_its_oxygens_on_Hf": 0.65}, "Sm": {"effective_coordination_number": 4.68, "oxygen_bond_angstrom": 2.285, "share_of_its_oxygens_on_Si": 0.2, "share_of_its_oxygens_on_Hf": 0.8}}, "Si_O_Si_bridges": 43, "oxygens_on_one_Si": 10, "O_O_bonds": 0}, "structure_from_the_learned_potentials": {"cell_angstrom": [10.5, 10.5, 29.0], "elements": "O O Si O O O O O O O Si O O O Si Si O O Si Si O O Si Si O O Si O Si Si O Si Si Si Si Si O Si Si O Si O Si O O O O O Si O O O O O O Si O O O O O O O Si O O Si O O O O O Hf O O Hf O O O O O Hf Hf Hf O Hf O O O O Hf O O O Hf O O Hf Hf O O O O O O O Hf O O O Hf Hf Hf O O O O O O O O Hf O O O Hf Hf Hf O Hf O Hf O O Hf O O O O Hf Hf Hf O O O O Ga Sm Ga Ga O Sm O O O Ga O O Ga O Ga O O O", "tags": "01011101001011010000100101111100011100000000010100001111011111011111100021121221221111222221221111221121121221112112212122112112122221121122122111111111111111111111", "positions_angstrom": [[8.918, 8.432, 8.462], [8.253, 10.06, 14.961], [9.775, 1.052, 7.229], [7.042, 9.388, 9.611], [0.628, 0.001, 10.974], [4.214, 7.284, 16.228], [4.837, 8.443, 8.06], [9.257, 4.63, 11.655], [6.283, 1.078, 8.676], [0.777, 1.049, 6.641], [5.693, 7.415, 11.534], [5.702, 6.305, 5.632], [2.807, 10.486, 12.401], [5.091, 6.819, 10.099], [7.134, 6.383, 6.504], [1.144, 10.213, 12.499], [3.78, 4.45, 5.377], [2.109, 9.531, 5.516], [1.842, 8.138, 6.358], [5.511, 2.351, 8.03], [7.261, 7.821, 11.336], [2.535, 3.349, 7.331], [4.111, 5.93, 6.028], [8.314, 4.945, 10.365], [6.579, 3.515, 7.808], [1.009, 8.617, 12.724], [0.395, 1.354, 10.121], [4.011, 4.499, 11.511], [6.654, 9.751, 14.673], [7.958, 8.003, 9.745], [4.159, 5.885, 7.652], [8.142, 3.76, 7.53], [2.794, 3.078, 8.9], [10.433, 3.633, 12.251], [2.48, 4.937, 11.151], [1.48, 7.062, 12.886], [8.94, 2.442, 6.929], [2.239, 0.499, 6.214], [9.228, 8.556, 6.872], [8.087, 7.658, 6.102], [5.133, 6.892, 8.495], [8.111, 5.044, 6.505], [3.501, 2.99, 6.066], [4.367, 2.756, 9.099], [4.866, 2.257, 6.556], [10.276, 2.377, 11.219], [2.849, 6.98, 5.709], [6.748, 4.586, 10.754], [3.508, 9.333, 8.39], [3.264, 0.193, 7.496], [6.653, 6.576, 8.046], [2.259, 8.384, 7.927], [5.16, 0.447, 10.985], [2.771, 6.951, 13.846], [2.042, 6.474, 11.429], [3.964, 9.916, 11.406], [0.204, 7.961, 6.414], [2.357, 4.482, 9.607], [7.557, 1.21, 11.008], [5.689, 6.129, 12.542], [4.673, 8.569, 11.997], [7.887, 2.264, 13.901], [8.663, 4.085, 9.041], [6.55, 0.358, 10.085], [3.325, 9.574, 9.954], [8.577, 6.483, 9.898], [5.564, 4.634, 11.876], [1.812, 1.937, 9.523], [1.484, 4.078, 12.085], [9.102, 10.183, 6.62], [2.8, 1.732, 5.284], [9.939, 0.973, 8.848], [10.48, 7.985, 23.29], [5.234, 10.496, 20.14], [9.219, 2.151, 16.179], [6.98, 2.737, 23.292], [1.69, 4.989, 19.957], [1.733, 4.031, 23.664], [3.48, 1.262, 21.902], [1.802, 9.987, 19.707], [10.478, 9.237, 21.706], [3.48, 2.736, 23.29], [5.367, 1.269, 17.647], [8.625, 6.462, 18.048], [8.379, 8.153, 19.088], [10.478, 3.759, 19.596], [8.73, 1.592, 23.716], [3.48, 6.513, 21.904], [6.981, 6.512, 21.904], [8.728, 9.28, 23.664], [8.73, 5.4, 22.191], [8.742, 10.408, 20.174], [10.481, 6.515, 21.9], [1.729, 1.59, 23.714], [10.308, 9.199, 19.509], [7.201, 0.41, 18.079], [10.319, 0.157, 18.025], [1.818, 0.799, 17.639], [3.48, 7.986, 23.291], [5.23, 1.59, 23.716], [3.48, 1.95, 18.011], [7.595, 5.444, 14.939], [10.479, 1.263, 21.904], [10.304, 3.403, 13.871], [9.487, 6.921, 16.381], [5.231, 6.84, 23.716], [5.147, 6.365, 18.417], [6.979, 9.236, 21.708], [10.479, 3.987, 21.71], [4.221, 9.98, 17.935], [6.628, 3.695, 14.845], [6.982, 9.492, 19.602], [6.981, 7.985, 23.291], [1.479, 2.475, 19.334], [0.242, 0.496, 13.6], [5.226, 4.031, 23.665], [8.726, 4.032, 23.666], [8.734, 2.64, 19.117], [6.98, 1.263, 21.904], [5.302, 5.149, 20.085], [8.732, 6.84, 23.716], [5.23, 0.15, 22.191], [7.013, 5.029, 18.075], [1.358, 2.196, 16.334], [3.48, 3.986, 21.706], [3.416, 3.498, 19.412], [7.058, 3.843, 19.614], [1.729, 0.15, 22.189], [3.669, 4.863, 18.043], [5.23, 5.4, 22.192], [5.229, 9.28, 23.664], [8.728, 0.151, 22.191], [6.98, 3.985, 21.708], [3.281, 7.375, 18.76], [3.729, 9.075, 19.637], [1.728, 9.281, 23.662], [10.349, 4.599, 17.729], [8.796, 5.167, 20.025], [3.48, 9.235, 21.707], [10.48, 2.736, 23.292], [0.338, 3.7, 15.819], [1.729, 5.401, 22.192], [1.729, 6.84, 23.716], [2.273, 9.904, 16.305], [5.5, 2.637, 19.217], [6.67, 7.204, 17.204], [3.918, 9.138, 16.262], [1.681, 6.109, 17.962], [8.843, 1.29, 17.803], [6.104, 6.685, 15.503], [0.144, 6.371, 13.464], [8.939, 7.197, 14.41], [5.518, 10.055, 15.835], [6.702, 8.099, 14.43], [5.874, 3.378, 12.91], [9.259, 1.116, 14.554], [6.145, 0.086, 13.396], [5.034, 5.12, 15.113], [3.335, 5.88, 15.155], [5.975, 2.506, 16.248], [6.791, 1.572, 12.597], [5.567, 7.966, 19.607], [1.835, 5.1, 15.886], [0.194, 7.408, 18.812]]}, "structure_after_r2SCAN": {"cell_angstrom": [10.5, 10.5, 29.0], "elements": "O O Si O O O O O O O Si O O O Si Si O O Si Si O O Si Si O O Si O Si Si O Si Si Si Si Si O Si Si O Si O Si O O O O O Si O O O O O O Si O O O O O O O Si O O Si O O O O O Hf O O Hf O O O O O Hf Hf Hf O Hf O O O O Hf O O O Hf O O Hf Hf O O O O O O O Hf O O O Hf Hf Hf O O O O O O O O Hf O O O Hf Hf Hf O Hf O Hf O O Hf O O O O Hf Hf Hf O O O O Ga Sm Ga Ga O Sm O O O Ga O O Ga O Ga O O O", "tags": "01011101001011010000100101111100011100000000010100001111011111011111100021121221221111222221221111221121121221112112212122112112122221121122122111111111111111111111", "positions_angstrom": [[8.918, 8.432, 8.462], [8.69, 9.944, 14.83], [9.775, 1.052, 7.229], [7.122, 9.39, 9.665], [0.739, -0.06, 10.924], [4.752, 7.18, 16.051], [4.837, 8.443, 8.06], [9.443, 4.61, 11.627], [6.283, 1.078, 8.676], [0.777, 1.049, 6.641], [5.696, 7.342, 11.5], [5.702, 6.305, 5.632], [2.962, 10.49, 12.361], [5.054, 6.763, 10.089], [7.134, 6.383, 6.504], [1.343, 10.156, 12.421], [3.78, 4.45, 5.377], [2.109, 9.531, 5.516], [1.842, 8.138, 6.358], [5.511, 2.351, 8.03], [7.252, 7.689, 11.251], [2.535, 3.349, 7.331], [4.111, 5.93, 6.028], [8.459, 4.964, 10.375], [6.579, 3.515, 7.808], [1.214, 8.548, 12.675], [0.434, 1.31, 10.107], [4.195, 4.308, 11.508], [7.095, 9.659, 14.541], [8.006, 7.969, 9.746], [4.159, 5.885, 7.652], [8.142, 3.76, 7.53], [2.794, 3.078, 8.9], [10.614, 3.601, 12.214], [2.704, 4.867, 11.133], [1.838, 7.034, 12.859], [8.94, 2.442, 6.929], [2.239, 0.499, 6.214], [9.228, 8.556, 6.872], [8.087, 7.658, 6.102], [5.133, 6.892, 8.495], [8.111, 5.044, 6.505], [3.501, 2.99, 6.066], [4.367, 2.756, 9.099], [4.866, 2.257, 6.556], [10.362, 2.315, 11.241], [2.849, 6.98, 5.709], [6.902, 4.646, 10.799], [3.508, 9.333, 8.39], [3.264, 0.193, 7.496], [6.653, 6.576, 8.046], [2.259, 8.384, 7.927], [5.284, 0.454, 11.004], [3.097, 7.061, 13.871], [2.432, 6.429, 11.445], [4.102, 9.914, 11.372], [0.204, 7.961, 6.414], [2.468, 4.509, 9.586], [7.69, 1.259, 10.904], [5.67, 6.087, 12.549], [4.768, 8.561, 11.982], [8.253, 2.2, 13.801], [8.663, 4.085, 9.041], [6.646, 0.372, 10.066], [3.398, 9.582, 9.953], [8.748, 6.493, 9.905], [5.728, 4.57, 11.91], [1.822, 1.936, 9.503], [1.663, 4.008, 11.994], [9.102, 10.183, 6.62], [2.8, 1.732, 5.284], [9.939, 0.973, 8.848], [11.255, 7.788, 23.109], [5.976, 10.342, 19.919], [9.786, 2.024, 16.096], [7.754, 2.54, 23.111], [2.452, 4.797, 19.762], [2.508, 3.833, 23.483], [4.255, 1.065, 21.722], [2.512, 9.832, 19.63], [11.253, 9.04, 21.525], [4.255, 2.539, 23.109], [6.017, 1.12, 17.515], [9.368, 6.268, 17.94], [9.106, 8.02, 18.849], [11.244, 3.577, 19.427], [9.505, 1.394, 23.536], [4.255, 6.316, 21.724], [7.756, 6.315, 21.723], [9.503, 9.083, 23.483], [9.505, 5.203, 22.011], [9.498, 10.243, 19.996], [11.256, 6.317, 21.72], [2.504, 1.392, 23.534], [11.059, 9.041, 19.357], [7.892, 0.254, 17.914], [11.052, 0.002, 17.872], [2.545, 0.656, 17.463], [4.255, 7.789, 23.111], [6.004, 1.393, 23.535], [4.174, 1.925, 17.75], [8.11, 5.43, 14.782], [11.254, 1.066, 21.723], [10.596, 3.336, 13.826], [10.273, 6.743, 16.311], [6.005, 6.643, 23.535], [5.862, 6.222, 18.277], [7.754, 9.038, 21.527], [11.254, 3.79, 21.529], [4.613, 9.966, 17.771], [7.138, 3.675, 14.785], [7.737, 9.33, 19.426], [7.756, 7.788, 23.11], [2.209, 2.278, 19.174], [0.54, 0.446, 13.554], [6.001, 3.834, 23.484], [9.501, 3.835, 23.485], [9.474, 2.461, 19.003], [7.755, 1.066, 21.724], [6.087, 5.003, 19.911], [9.507, 6.642, 23.536], [6.005, -0.048, 22.01], [7.778, 4.845, 17.885], [1.971, 2.019, 16.171], [4.254, 3.789, 21.526], [4.14, 3.368, 19.214], [7.795, 3.662, 19.43], [2.504, -0.047, 22.008], [4.422, 4.739, 17.863], [6.004, 5.203, 22.011], [6.004, 9.083, 23.484], [9.503, -0.046, 22.01], [7.754, 3.788, 21.528], [4.019, 7.233, 18.633], [4.448, 8.939, 19.472], [2.503, 9.084, 23.482], [11.039, 4.417, 17.565], [9.541, 4.998, 19.854], [4.255, 9.038, 21.526], [11.255, 2.539, 23.111], [0.936, 3.528, 15.679], [2.504, 5.203, 22.011], [2.504, 6.643, 23.536], [2.768, 9.713, 16.089], [6.204, 2.483, 19.088], [7.308, 7.045, 17.026], [4.426, 9.018, 16.093], [2.389, 6.018, 17.678], [9.549, 1.105, 17.7], [6.626, 6.599, 15.347], [0.565, 6.225, 13.388], [9.504, 7.322, 14.402], [6.041, 9.966, 15.775], [7.1, 8.032, 14.266], [6.174, 3.337, 12.922], [9.604, 1.077, 14.477], [6.545, 0.008, 13.301], [5.542, 5.015, 15.004], [3.877, 5.815, 14.903], [6.639, 2.419, 16.196], [7.066, 1.564, 12.552], [6.291, 7.848, 19.422], [2.461, 4.872, 15.605], [0.896, 7.21, 18.763]]}, "notes_on_the_results": {"known_limit": "Where our DFT code holds a lanthanide's 4f shell in the core, it uses pslibrary's PAW files with an added f projector. That projector was set by agreement with VASP, so a repeat in VASP isn't wholly independent. "}, "run_times": ["melt and quench of 2 cells with the learned potential PET-MAD, 64 runs (164 atoms): 2,119 to 5,181 s each on 4 vCPUs (AMD EPYC, Intel Xeon).", "r²SCAN relaxation in our DFT code, 128 runs (164 atoms): 123 to 855 s each on 16 vCPUs (AMD EPYC, Intel Xeon).", "HSE06 single point in our DFT code, 4 runs (164 atoms): 440 to 937 s each on 16 vCPUs (AMD EPYC, Intel Xeon)."]}